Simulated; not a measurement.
{"formula": "Y3AlGe2", "space_group": "Pnma", "property": "electric field gradients and quadrupole couplings", "method": {"name": "r²SCAN", "program": "dft", "known_error": "In our tests on 74 crystals, none a known magnet or with a U, 83 quadrupole couplings lay typically 10% from the measured ones, but small ones can be far off, and in four salts with nearly degenerate d orbitals Fe's Mössbauer splittings were mostly 1.6 to 3 times too large."}, "notes": ["The gradients are for atoms at rest. Vzz is the tensor's principal value of largest size. A coupling is the size of eQVzz/h, for the isotope's tabulated quadrupole moment Q (Stone, IAEA, INDC(NDS)-0833, 2021). A site's number counts its element's sites in the structure's order.", "The gradients are those of the magnetic state, whose order, uneven filling of the orbitals or slight distortion can give a site a gradient or an asymmetry that the structure's symmetry forbids. Where it makes a site's atoms differ, the largest is given. An NQR line leaves out the hyperfine field of that order, which would split it."], "caution": "Some of these results are doubtful; see the notes after them.", "values": {"sites": {"Y1": {"Vzz_1e21_V_per_m2": -0.73, "asymmetry": 0.07}, "Y2": {"Vzz_1e21_V_per_m2": 4.55, "asymmetry": 0.05}, "Y3": {"Vzz_1e21_V_per_m2": 2.47, "asymmetry": 0.99}, "Al": {"Vzz_1e21_V_per_m2": -1.52, "asymmetry": 0.32, "Vzz_axis": "at 87° to its shortest bond (to Ge)", "isotope": "27Al", "quadrupole_coupling_size_MHz": 5.39, "highest_NQR_line_MHz": 1.59}, "Ge1": {"Vzz_1e21_V_per_m2": -5.5, "asymmetry": 0.24, "isotope": "73Ge", "quadrupole_coupling_size_MHz": 26.1, "highest_NQR_line_MHz": 4.33}, "Ge2": {"Vzz_1e21_V_per_m2": 3.31, "asymmetry": 0.4, "isotope": "73Ge", "quadrupole_coupling_size_MHz": 15.7, "highest_NQR_line_MHz": 2.58}}}, "structure": {"cell": {"a": 11.591, "b": 4.17, "c": 11.695}, "sites": [["Y", "4c", 0.0583, 0.25, 0.118], ["Y", "4c", 0.1984, 0.25, 0.7997], ["Y", "4c", 0.3768, 0.25, 0.0608], ["Al", "4c", 0.1349, 0.25, 0.3672], ["Ge", "4c", 0.312, 0.25, 0.4947], ["Ge", "4c", 0.4771, 0.25, 0.8146]], "relaxed_in": "r²SCAN", "starting_structure": "a calculated one from the Alexandria database"}, "ground_state": {"method": "r²SCAN", "program": "dft", "energy_above_hull_meV_per_atom": 86, "magnetic_order": "ferromagnetic", "kind_of_order_is_decided_in_this_method": false}, "notes_on_the_results": {"notes": ["By Löwdin's projections, Al's p orbital along the axis of Vzz holds 0.95 electrons, and the two across it 0.70 each on average. These counts move charge from anions to cations, so they compare only between sites with like neighbours, and to about 0.03 electron. In our tests such counts followed large changes of a gradient, but not always those of about 10%.", "At Y1, Y2, Y3, Ge1 and Ge2, a coarser mesh of k-points may change the gradient by up to a quarter, or by 0.04 × 10²¹ V/m² where it is small.", "Where the asymmetry is near 1, Vzz's sign and axis say little.", "The remaining notes are on the crystal's structure and ground state.", "The magnetic order is undecided, since a rougher run with opposed spins, which are slight within the atomic spheres, ended near or below parallel spins and wasn't followed up. DFT often gives a metal weak moments that the real one lacks, so this one's may not be real."]}, "run_times": {"this_property": ["r²SCAN single point with electric field gradients, 2 runs (24 atoms, spin-polarised): 74 s (144 k-points) and 3.0 min (320 k-points) on 16 vCPUs (Intel Xeon).", "r²SCAN single point (24 atoms, 144 k-points, spin-polarised): 3.1 min on 16 vCPUs (Intel Xeon).", "Together these used 2.0 vCPU-hours."]}}